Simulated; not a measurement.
{"formula": "Ga2SnGeS6", "space_group": "Fdd2", "property": "electronic permittivity and Born charges", "method": {"name": "HSE06 perturbation theory, with the ions held, on the structure from r²SCAN+rVV10", "program": "dft", "known_error": "In our tests of HSE06 on 19 crystals without moments, the electronic permittivity was typically 2% from the measured one, and at worst 35% too low."}, "notes": ["Those differ slightly, which adds to the error of any difference between the runs, and can by itself fail a check.", "The indices and the reflectance, at normal incidence, hold well below the gap and above the vibrations, and the polarisability is by Clausius and Mossotti's relation. A single permittivity is a mean over directions, and the single index and the reflectance follow from the mean electronic permittivity. The principal indices are listed lowest first, and the birefringence is their spread.", "Tensors have x along a and y in the plane of a and b, and a Born tensor is that of the atom at its site's listed position, with a row for each direction of the field. An element's sites are numbered in the structure's order.", "The structure's stability wasn't tested in HSE06.", "The values leave out spin–orbit coupling.", "The remaining notes are on the crystal's structure and ground state.", "The gap in r²SCAN+rVV10 is typically 20 to 30% too narrow, by our tests."], "caution": "Some of these results are doubtful; see the notes after them.", "values": {"electronic_permittivity": 5.86, "refractive_index": 2.42, "principal_refractive_indices": [2.278, 2.456, 2.522], "birefringence": 0.244, "reflectance_below_the_gap": 0.172, "electronic_polarisability_Å3_per_formula_unit": 34.9, "electronic_permittivity_tensor": [[6.03, 0, 0], [0, 6.36, 0], [0, 0, 5.19]], "born_charges_e": [{"site": "Ga1", "mean": 2.49, "tensor": [[2.8, 0.05, 0.78], [-0.1, 2.8, -0.18], [0.44, 0.5, 1.86]]}, {"site": "Ga2", "mean": 2.6, "tensor": [[2.68, 0.55, -0.13], [0.1, 2.23, 0.41], [-0.03, -0.62, 2.88]]}, {"site": "Sn", "mean": 3.58, "tensor": [[3.7, -0.53, 0.7], [-0.44, 4.13, 0.49], [0.57, 0.19, 2.91]]}, {"site": "Ge1", "mean": 2.79, "tensor": [[3.44, -0.13, 0], [-0.41, 3.68, 0], [0, 0, 1.26]]}, {"site": "Ge2", "mean": 2.69, "tensor": [[2.99, 0.16, 0], [0.49, 4.02, 0], [0, 0, 1.07]]}, {"site": "S1", "mean": -1.81, "tensor": [[-2.2, -0.03, 0.32], [-0.12, -2.45, 0.1], [0.24, 0.04, -0.78]]}, {"site": "S2", "mean": -2.29, "tensor": [[-1.89, 0.06, 0.2], [0.09, -1.92, 0.89], [0.21, 0.87, -3.06]]}, {"site": "S3", "mean": -1.94, "tensor": [[-1.66, -0.28, 0.13], [-0.39, -2.49, -0.06], [0.05, -0.34, -1.68]]}, {"site": "S4", "mean": -1.57, "tensor": [[-2.44, -0.01, 0.04], [0.02, -1.75, 0.05], [-0.06, 0.13, -0.51]]}, {"site": "S5", "mean": -1.84, "tensor": [[-1.76, 0.09, -0.36], [-0.09, -2.7, -0.25], [-0.29, -0.21, -1.07]]}, {"site": "S6", "mean": -1.95, "tensor": [[-2.45, -0.22, 0.15], [-0.23, -1.7, 0.62], [0.39, 0.66, -1.7]]}]}, "structure": {"cell": {"a": 7.167, "b": 45.27, "c": 11.646}, "sites": [["Ga", "16b", 0.0075, 0.1844, 0], ["Ga", "16b", 0.0268, 0.1336, 0.2306], ["Sn", "16b", 0.04, 0.3256, 0.0976], ["Ge", "8a", 0, 0, 0.3129], ["Ge", "8a", 0, 0, 0.8022], ["S", "16b", -0.0021, 0.0397, 0.2031], ["S", "16b", 0.0135, 0.3695, 0.924], ["S", "16b", -0.0049, 0.1441, 0.8933], ["S", "16b", 0.0074, 0.2544, 0.1773], ["S", "16b", 0.0172, 0.0392, 0.6861], ["S", "16b", 0.0923, 0.1809, 0.1857]], "relaxed_in": "r²SCAN+rVV10", "starting_structure": "a calculated one from the Materials Project"}, "ground_state": {"method": "r²SCAN+rVV10", "program": "dft", "energy_above_hull_meV_per_atom": 48, "magnetic_order": "none"}, "notes_on_the_results": {"notes": ["The field's k-mesh was a little too coarse. So HSE06's response is corrected by two thirds of the change that r²SCAN shows from that mesh to a converged one, since HSE06's electronic permittivity changed by about that share in our tests. Uncorrected, the mean electronic permittivity is 5.77.", "The remaining notes are on the crystal's structure and ground state.", "In a separate calculation of its elastic constants at 0 K, a strain lowered the structure's energy, so it came out mechanically unstable. These values are for it undistorted."]}, "run_times": {"this_property": ["HSE06 single point (40 atoms, 9 k-points): 83 s on 16 vCPUs (Intel Xeon).", "HSE06 DFPT permittivity and Born charges with their ground state (40 atoms, 9 k-points): 56 min on 32 vCPUs (Intel Xeon).", "r²SCAN DFPT permittivity and Born charges with their ground state (40 atoms, 9 k-points): 9.0 min on 16 vCPUs (Intel Xeon).", "r²SCAN DFPT permittivity and Born charges with their ground state (40 atoms, 21 k-points, further k-points of its own for the field's response): 5.2 min on 16 vCPUs (Intel Xeon).", "Together these used 34 vCPU-hours."]}}